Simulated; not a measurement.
{"formula": "FeRhAl2", "space_group": "I4/mmm", "property": "orbital make-up of the electronic states", "method": {"name": "r²SCAN, with Löwdin's projections of the states", "program": "our DFT code", "known_error": "In our tests on 61 crystals, our DFT code and VASP agreed within 0.05 eV on a centre and 1 point on a share nine times in ten, but another choice of orbitals often changes a share by 10 to 60% of itself, and typically moves a centre by 0.1 eV, or by 0.3 for an early metal's d and 0.7 for a metal's p."}, "notes": ["Our DFT code projects the states on free atoms' orbitals, made orthogonal by Löwdin's method, and our own script averages over energy, so counts and shares are approximate.", "A shell's centre is the mean energy of the middle 80% of its filled states, over all its element's atoms, and its marks are the means around their 10% and 90% points. Its count includes its share of the bonds, so a formally empty shell has one too.", "Energies are from the Fermi level, and states are counted down to −12 eV, or −17 for Al 3p. A shell may have gaps between its marks, so its centre is a mean and needn't be a level. Weight in a distant band can pull a mark far out, and the centre too.", "Densities of states are of both spins, and are converged to about 5%, except beside narrow peaks and in dips. Those at the Fermi level are averaged over about 0.1 eV, so beside a steep edge they take in its tail.", "The rest of the states lies in shells that aren't named, such as most elements' outer s, or in no orbital, as between the atoms. Most metals' empty p shells aren't projected on, so their neighbours' counts and shares take in part of that weight.", "The remaining notes are on the crystal's structure and ground state.", "r²SCAN puts the magnetic metals Cr, Fe and Co too low in energy beside many of their compounds, so one that has been made can seem unstable, most of all where that element is among its competing phases.", "r²SCAN can give a metal moments that are too large, or that the real one lacks, and can choose the wrong order."], "values": {"filled_shells": {"Fe 3d": {"electrons_per_atom": 6.9, "centre_eV": -2.33, "lower_mark_eV": -4.5, "upper_mark_eV": -0.8}, "Rh 4d": {"electrons_per_atom": 8.5, "centre_eV": -3.39, "lower_mark_eV": -5.6, "upper_mark_eV": -1.5}, "Al 3p": {"electrons_per_atom": 2.2, "centre_eV": -4.32, "lower_mark_eV": -8.0, "upper_mark_eV": -1.2}}, "states_at_the_fermi_level_per_eV_per_atom": 0.23, "mean_states_per_eV_per_atom_in_ranges_from_the_fermi_level": {"−1.5 to 0 eV": 0.66, "−0.3 to 0 eV": 0.19, "0 to 0.3 eV": 0.25, "0 to 1.5 eV": 0.48}, "shares_at_the_fermi_level_percent": {"Fe 3d": 38, "Rh 4d": 26, "Al 3p": 26, "the rest": 10}, "states_at_the_fermi_level_per_eV_per_atom_of_its_element": {"Fe 3d": 0.35, "Rh 4d": 0.24, "Al 3p": 0.12}}, "structure": {"cell": {"a": 4.042, "c": 6.346}, "sites": [["Fe", "2a", 0, 0, 0], ["Rh", "2b", 0, 0, 0.5], ["Al", "4d", 0, 0.5, 0.25]], "relaxed_in": "r²SCAN", "starting_structure": "a calculated one from the Materials Project"}, "ground_state": {"method": "r²SCAN", "program": "our DFT code", "energy_above_hull_meV_per_atom": 30, "magnetic_order": "antiferromagnetic"}, "notes_on_the_results": {"notes": ["Within 1.5 eV of the Fermi level the density of states, per eV and atom and averaged over about 0.1 eV, is highest (1.15) at −1.25 eV. It stays above half of that from −1.53 to −0.53 eV, which reaches beyond those 1.5 eV. Within 1.5 eV of the Fermi level it is lowest (0.18) at −0.20 eV.", "The remaining notes are on the crystal's structure and ground state.", "The crystal's relaxation began in space group Fm-3m with 4 atoms in the primitive cell, and didn't keep that symmetry."]}, "run_times": {"this_property": ["Our DFT code, r²SCAN single point with density of states (8 atoms, 486 k-points, 2,816-point k-mesh for the density of states, spin-polarised): 18 s on 16 vCPUs (AMD EPYC)."]}}